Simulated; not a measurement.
{"film": "organosilicate glass (SiCOH) with one methyl group to each Si", "gas": "N₂", "method": "Plane-wave PAW DFT in VASP 6.6.1, at Γ, in fixed periodic cells with one neutral molecule or atom of the gas. The learned potential PET-MAD-S 1.6, with D3, proposed the sites and paths, and chose the optimiser's steps. Any structure here was then relaxed on r²SCAN+rVV10's own forces, with a cutoff of 400 eV and VASP's standard PAW datasets for most non-metals. Those settings also gave the vibrations, and leave multiple bonds such as N₂'s about 1% too long. Energies are single points at those structures, with more accurate datasets and a cutoff of 600 eV, in r²SCAN+rVV10, rev-vdW-DF2, PBE0-D3(BJ) and r²SCAN. The last lacks long-range dispersion, and any of them may prefer another site or path than the first's. Spin is assumed to be absent. Energies have no zero-point or thermal term, unless they say so.", "cells": "The film is modelled by 5 periodic cells, with no surface, which were chosen from 12 for a low energy and a wide gap. Each was built from chosen groups, with no dangling bond, by Wooten, Winer and Weaire's bond switching on our own rough springs, at a chosen 1.3 g/cm³, so its chemistry is assumed, and a deposited film has more defects. The learned potential PET-MAD-S 1.6 then relaxed each, with or without a brief anneal, and kept whichever of 70 or more local disturbances lowered it, and r²SCAN+rVV10 relaxed it to zero stress. This case tried 5 of them, with their atoms relaxed again in VASP.", "check_against_measurements": "This case has no verdict of its own. r²SCAN+rVV10's medians, with zero-point energy, were compared with measurements by marks that were set beforehand. Plain, melt-quenched amorphous SiO₂ passes, against silica glass. For He, Ne, H₂, O₂, Ar and N₂ the barriers to diffusion are off by 0.11 eV (14%) on average, and the permeabilities, at 200 to 1,000 °C, by a factor of 5. With Kr too, the permeabilities' activation energies are off by 0.16 eV (19%). Ar's barriers are too high, and O₂'s and N₂'s too low. SiO₂ of ordinary density that was built by bond switching is too open: its permeabilities are about 30 times too high, and their activation energies just miss their mark of 25%. A looser set of four barriers to diffusion, whose real films may differ from these cells, is off by 44%, and misses its mark of 35%. He's in amorphous ZrSiO₄ is within 1%, and water's is too low by under 10% in SiO₂ and by about a quarter in porous SiCOH, but H₂'s in hydrogenated carbon is six times too high. Against membranes that probably have pores or defects, with no mark, the activation energies of He and H₂ in SiC:H are six to eight times too high, and in the most methylated SiCOH, He's is about 20% too high and CO₂'s a third of the measured one. So a deposited film may pass a gas far more easily than these cells do.", "known_errors": "These are of the barrier to permeation in r²SCAN+rVV10, with percentages of the values' mean size. A case's cells scatter by 0.42 eV (37%) on average, as a standard deviation, so a median of five is itself rough. In cells of 22 films, nearly all of light elements, eight k-points or single points in a second code (our DFT code) each moved it by under 0.01 eV (under 1%) on average. Relaxing at the final settings moved it by 0.02 eV (1%), mostly through one cell that fell by a fifth. In the learned potential, eight copies of the cell with one molecule lowered it by 0.04 eV (3%) on average, and by up to 0.12 eV, in the 20 that converged. A harder search from another seed gave the same value, to 0.03 eV, in 24 of 28 cells, a lower one in two, a higher one in one, and no path in one. ", "film_alone": {"atoms_in_a_cell": {"Si": 22, "C": 22, "O": 33, "H": 66}, "density_g_per_cm3": 1.49, "median_gap_at_Γ_eV": {"r²SCAN+rVV10": 5.89, "rev-vdW-DF2": 5.12, "PBE0-D3(BJ)": 7.6, "r²SCAN": 6.04}}, "definitions": "A cell's path is the lowest that was found on which the gas can go on without end, in any one direction, through the periodic film. A window is a narrow place between two voids, and a top is a maximum of the energy along a path. The barrier to permeation is the highest top's energy minus the free gas's, and is negative where the whole path lies below that. The barrier to diffusion is that top's energy minus the cell's lowest site's, for a gas that has come to equilibrium among the sites. The gas has to stay whole, with no new covalent bond, though it may bind to a metal's ion, and H₂O, NH₃, HF and H₂ to any cation. Nothing here includes pinholes, cracks, grain boundaries, pores wider than a cell or transport after a reaction, any of which can carry far more in a real film. The potential searched the windows, dropping any hop in which the gas reacts, and it alone shows that a path joins up. DFT converged those of its tops that could be the highest, and their rivals, and then relaxed to both sides of the highest. A ring is a loop of the film's bonds at that top. The gas is followed in straight lines from the top to the minima on both sides, and may cross the smallest ring well before or after the top, which counts only if that ring is still whole. A larger ring is also named if one was found around the gas at the top. A top's lowest vibration is taken for the one along the path, and is left out. The gas's vibrations are harmonic, with the film held. One whose force constant is negative or under 0.05 eV/Å² is listed as soft, and is raised to that wherever it's used. The film's strain energy is that of its atoms as they stand, with the gas taken away, minus the relaxed film's. Two of the film's atoms count as bonded up to 0.33 Å beyond their covalent radii's sum, but not a metal to a metal, Si or Ge, nor two cations that only share an edge. A bond is listed as broken or made only if their distance also changes by more than 0.5 Å.", "cells_with_a_value": 5, "doubts": ["Some of these results are doubtful; see the notes after them."], "median_barrier_to_permeation_eV": {"r²SCAN+rVV10": 0.2, "rev-vdW-DF2": 0.27, "PBE0-D3(BJ)": 0.25, "r²SCAN": 0.42}, "methods_with_dispersion_agree_on_that": {"on_the_sign": true, "spread_eV": 0.07, "as_a_percent_of_r²SCAN+rVV10's": 35}, "median_barrier_to_diffusion_eV": {"r²SCAN+rVV10": 0.42, "rev-vdW-DF2": 0.45, "PBE0-D3(BJ)": 0.46, "r²SCAN": 0.43}, "r²SCAN+rVV10's_medians_with_the_gas's_zero-point_energy_eV": {"permeation": 0.23, "diffusion": 0.43}, "rough_permeability": {"about": "By transition-state theory at each cell's highest top alone: (kT/h) × (q_top/q_gas) × exp(−E/kT) × L²/(3V) ÷ RT. E is the barrier to permeation with no zero-point energy, L the path's repeat and V the cell's volume. q_top is the partition function of the gas's vibrations there, less the lowest, and q_gas the free ideal gas's in a unit volume, both from the bottoms of their wells. Every method takes r²SCAN+rVV10's vibrations. For a dilute gas, the flux through a film is this times the difference in pressure, divided by the thickness. It leaves out other paths and tops, tunnelling, the film's own motion and any change in the film on heating. It's therefore uncertain by a power of ten at best, and by many where the barrier is high, the film is cold or the cells differ.", "median_log10_of_mol_per_m_s_Pa": {"25 °C": {"r²SCAN+rVV10": -18.6, "rev-vdW-DF2": -19.8, "PBE0-D3(BJ)": -19.5, "r²SCAN": -22.4}, "200 °C": {"r²SCAN+rVV10": -17.1, "rev-vdW-DF2": -17.8, "PBE0-D3(BJ)": -17.6, "r²SCAN": -19.5}, "400 °C": {"r²SCAN+rVV10": -16.2, "rev-vdW-DF2": -16.8, "PBE0-D3(BJ)": -16.6, "r²SCAN": -17.9}}, "r²SCAN+rVV10's_in_each_cell": {"25 °C": [-18.6, -22.3, -18.3, -16.1, -19.3], "200 °C": [-17.1, -19.3, -16.9, -15.3, -17.5], "400 °C": [-16.2, -17.8, -16.1, -14.8, -16.5]}}, "by_cell": {"cell 1": {"search": "The potential tried 74 windows and relaxed 59 hops among 62 sites, in 39,771 force calls. The path repeats after 12.0 Å. DFT was run at 1 of its 6 tops, and at 7 of rival paths.", "highest_top": {"energy_above_the_free_gas_eV": {"r²SCAN+rVV10": 0.2, "rev-vdW-DF2": 0.27, "PBE0-D3(BJ)": 0.25, "r²SCAN": 0.42}, "r²SCAN+rVV10": {"it_is": "the highest of a few structures that were relaxed across the path, as no saddle converged near the proposed one", "zero-point_energy_above_the_free_gas's_eV": 0.03, "gas's_wavenumbers_per_cm": [120, 130, 150, 160, 2490], "gas's_bonds_Å": [1.112], "nearest_contacts_Å": "N···H 2.44, N···H 2.57, N···H 2.58, N···H 2.63, N···H 2.65, N···H 2.71", "gas's_Bader_charge": -0.02, "from_its_centre_to_the_untouched_film's_nearest_atom_Å": 1.94, "film's_largest_move_Å": "H 1.22", "film's_strain_energy_eV": 0.25, "film's_bonds_changed": "none", "gas's_atoms_from_its_centre_Å": "N -0.27 0.45 -0.18; N 0.27 -0.45 0.18", "film's_atoms_within_4_Å_of_that_centre": "H 1.61 0.25 -2.02; H -1.53 -1.96 -0.86; H -0.88 0.29 2.52; H 0.35 2.51 0.97; H 0.73 -1.27 -2.30; H 0.34 -0.98 2.71; H -2.83 -0.77 -0.92; H -2.53 -1.69 0.57; O 2.91 0.78 0.80; C 1.35 -0.49 -2.77; C -2.55 -1.75 -0.53; C -0.33 -0.31 3.26; H -1.81 2.77 0.48; C 1.25 3.03 1.28; Si 2.76 2.36 0.46; H -2.94 1.52 -1.63; H -3.16 1.78 1.05; H 0.28 0.37 3.85; O 2.70 2.56 -1.15; C -2.61 2.70 1.23; H 2.27 -0.97 -3.09"}}, "barrier_to_diffusion_eV": {"r²SCAN+rVV10": 0.42, "rev-vdW-DF2": 0.47, "PBE0-D3(BJ)": 0.46, "r²SCAN": 0.43}}, "cell 2": {"search": "The potential tried 73 windows and relaxed 37 hops among 71 sites, in 35,145 force calls. The path repeats after 11.8 Å. DFT was run at 2 of its 4 tops, and at 2 of rival paths.", "highest_top": {"energy_above_the_free_gas_eV": {"r²SCAN+rVV10": 0.42, "rev-vdW-DF2": 0.55, "PBE0-D3(BJ)": 0.47, "r²SCAN": 0.67}, "r²SCAN+rVV10": {"it_is": "the highest of a few structures that were relaxed across the path, as no saddle converged near the proposed one", "zero-point_energy_above_the_free_gas's_eV": 0.03, "gas's_wavenumbers_per_cm": [90, 110, 160, 170, 2490], "gas's_bonds_Å": [1.112], "nearest_contacts_Å": "N···H 2.46, N···H 2.48, N···H 2.53, N···H 2.69, N···H 2.70, N···H 2.73", "gas's_Bader_charge": -0.02, "from_its_centre_to_the_untouched_film's_nearest_atom_Å": 1.54, "film's_largest_move_Å": "H 2.17", "film's_strain_energy_eV": 0.47, "film's_bonds_changed": "none", "gas's_atoms_from_its_centre_Å": "N 0.43 0.06 0.35; N -0.43 -0.06 -0.35", "film's_atoms_within_4_Å_of_that_centre": "H 1.38 -0.89 -1.81; H -0.65 -2.37 0.66; H -1.56 2.08 0.18; H -2.00 1.05 1.58; H 2.35 0.57 -1.55; H -0.94 -0.32 2.75; H 1.45 -2.26 1.25; C -1.84 2.08 1.24; C 2.10 -0.22 -2.27; H 2.52 0.03 2.06; H -3.05 0.75 -0.97; H 1.62 -2.98 -0.36; H 0.89 3.11 -1.09; O 0.84 2.34 2.35; C -1.46 -3.09 0.54; H 0.43 -1.36 3.16; H -1.90 -2.94 -0.45; C 2.09 -2.88 0.62; C -0.42 -0.82 3.57; H -0.38 -2.76 -2.56; Si -0.63 3.04 2.22; H 3.04 -2.34 0.49; H 3.02 -0.80 -2.44"}}, "barrier_to_diffusion_eV": {"r²SCAN+rVV10": 0.59, "rev-vdW-DF2": 0.71, "PBE0-D3(BJ)": 0.62, "r²SCAN": 0.63}, "the_step_across_that_top_in_r²SCAN+rVV10": {"gas's_move_Å": 0.1, "film's_largest_move_Å": 0.3, "top_above_the_minima_on_its_two_sides,_at_the_relaxations'_settings_eV": [0.63, 0.63]}}, "cell 3": {"search": "The potential tried 75 windows and relaxed 115 hops among 76 sites, in 60,333 force calls. The path repeats after 11.9 Å. DFT was run at 5 of its 6 tops, and at 10 of rival paths.", "highest_top": {"energy_above_the_free_gas_eV": {"r²SCAN+rVV10": 0.17, "rev-vdW-DF2": 0.26, "PBE0-D3(BJ)": 0.21, "r²SCAN": 0.39}, "r²SCAN+rVV10": {"zero-point_energy_above_the_free_gas's_eV": 0.04, "gas's_wavenumbers_per_cm": [100, 120, 170, 180, 2500], "gas's_bonds_Å": [1.112], "nearest_contacts_Å": "N···H 2.46, N···H 2.50, N···H 2.76, N···O 2.81, N···O 2.88, N···H 2.94", "gas's_Bader_charge": -0.02, "from_its_centre_to_the_untouched_film's_nearest_atom_Å": 1.81, "film's_largest_move_Å": "H 1.83", "film's_strain_energy_eV": 0.28, "film's_bonds_changed": "none", "gas's_atoms_from_its_centre_Å": "N -0.39 -0.19 -0.35; N 0.39 0.19 0.35", "film's_atoms_within_4_Å_of_that_centre": "H -1.74 1.84 -0.01; H 2.73 0.01 -0.54; O -2.24 -0.61 1.82; O 1.11 -2.73 -0.04; O 0.97 0.07 -2.79; H 0.26 2.70 -1.52; O -0.28 -2.35 2.14; H 1.90 2.43 -0.90; H 1.86 2.00 1.82; C -2.50 2.04 0.74; Si -2.35 0.95 2.23; H 0.70 3.16 1.15; H 2.18 -0.23 2.65; O -1.00 1.31 3.07; C 1.32 2.68 -1.79; C 3.34 -0.90 -0.50; H -1.55 -1.19 -2.94; H -0.94 -2.65 -2.15; Si 2.42 -2.43 -0.96; Si -1.83 -2.04 2.49; Si 0.78 -3.36 1.43; C 1.23 2.86 2.06; Si 0.85 -1.47 -3.37; C -0.88 -2.04 -3.06; H -3.04 -2.04 -1.14; Si 1.63 1.49 -3.16; H 3.77 -0.99 0.50; O 1.91 -2.37 -2.50; H -3.48 1.92 0.27"}}, "barrier_to_diffusion_eV": {"r²SCAN+rVV10": 0.39, "rev-vdW-DF2": 0.45, "PBE0-D3(BJ)": 0.41, "r²SCAN": 0.41}, "the_step_across_that_top_in_r²SCAN+rVV10": {"gas's_move_Å": 3.2, "film's_largest_move_Å": 2.8, "smallest_ring_found_that_the_gas_passes_through": "our search found none, but can miss a large one", "top_above_the_minima_on_its_two_sides,_at_the_relaxations'_settings_eV": [0.15, 0.09]}}, "cell 4": {"search": "The potential tried 73 windows and relaxed 54 hops among 74 sites, in 30,494 force calls. The path repeats after 12.4 Å. DFT was run at 2 of its 6 tops, and at 3 of rival paths.", "highest_top": {"energy_above_the_free_gas_eV": {"r²SCAN+rVV10": 0.08, "rev-vdW-DF2": 0.15, "PBE0-D3(BJ)": 0.09, "r²SCAN": 0.27}, "r²SCAN+rVV10": {"it_is": "the highest of a few structures that were relaxed across the path, as no saddle converged near the proposed one", "zero-point_energy_above_the_free_gas's_eV": 0.03, "gas's_wavenumbers_per_cm": [60, 90, 130, 150, 2500], "gas's_bonds_Å": [1.112], "nearest_contacts_Å": "N···H 2.54, N···H 2.56, N···H 2.60, N···H 2.64, N···H 2.91, N···H 2.92", "gas's_Bader_charge": -0.01, "from_its_centre_to_the_untouched_film's_nearest_atom_Å": 1.95, "film's_largest_move_Å": "H 1.25", "film's_strain_energy_eV": 0.17, "film's_bonds_changed": "none", "gas's_atoms_from_its_centre_Å": "N -0.51 0.04 0.21; N 0.51 -0.04 -0.21", "film's_atoms_within_4_Å_of_that_centre": "H 0.44 2.51 -0.47; H 1.02 -2.02 1.40; H -1.30 -2.37 0.12; H -1.33 2.48 -0.36; H -0.23 -2.66 -1.26; H 0.58 -1.05 2.82; H -0.41 -1.27 -2.84; H 0.46 1.46 2.74; C -0.47 3.03 -0.76; H 1.12 -0.39 -3.04; C 1.28 -1.79 2.43; C -1.10 -3.04 -0.72; H 3.03 0.76 1.17; C 0.23 -0.75 -3.56; H 1.96 -2.69 -1.83; H -1.97 -3.00 -1.39; H -1.74 -0.49 3.40; O -0.97 1.83 -3.31; H -0.07 3.13 2.48; C 0.60 2.49 3.07"}}, "barrier_to_diffusion_eV": {"r²SCAN+rVV10": 0.27, "rev-vdW-DF2": 0.33, "PBE0-D3(BJ)": 0.28, "r²SCAN": 0.28}, "the_step_across_that_top_in_r²SCAN+rVV10": {"gas's_move_Å": 4.6, "film's_largest_move_Å": 0.8, "smallest_ring_found_that_the_gas_passes_through": "our search found none, but can miss a large one", "top_above_the_minima_on_its_two_sides,_at_the_relaxations'_settings_eV": [0.26, 0.09]}}, "cell 5": {"search": "The potential tried 74 windows and relaxed 58 hops among 93 sites, in 39,087 force calls. The path repeats after 11.8 Å. DFT was run at 6 of its 7 tops, and at 5 of rival paths.", "highest_top": {"energy_above_the_free_gas_eV": {"r²SCAN+rVV10": 0.25, "rev-vdW-DF2": 0.27, "PBE0-D3(BJ)": 0.26, "r²SCAN": 0.45}, "r²SCAN+rVV10": {"it_is": "the highest of a few structures that were relaxed across the path, as no saddle converged near the proposed one", "zero-point_energy_above_the_free_gas's_eV": 0.03, "gas's_wavenumbers_per_cm": [90, 100, 140, 170, 2490], "gas's_bonds_Å": [1.112], "nearest_contacts_Å": "N···H 2.46, N···H 2.51, N···H 2.58, N···H 2.61, N···H 2.65, N···H 2.66", "gas's_Bader_charge": -0.02, "from_its_centre_to_the_untouched_film's_nearest_atom_Å": 1.55, "film's_largest_move_Å": "H 1.40", "film's_strain_energy_eV": 0.29, "film's_bonds_changed": "none", "gas's_atoms_from_its_centre_Å": "N -0.40 -0.04 -0.38; N 0.40 0.04 0.38", "film's_atoms_within_4_Å_of_that_centre": "H 1.91 -0.70 -1.48; H -2.30 1.11 0.67; H -1.01 1.87 1.60; H 0.13 2.46 -1.09; H 1.00 -2.22 -1.31; H -1.38 -2.41 -0.64; C 1.67 -1.65 -1.96; C -2.08 1.89 1.40; O -0.41 -2.04 2.36; H 1.52 0.24 2.78; C 0.90 3.24 -1.16; O 3.10 1.72 -0.22; C -1.38 -3.31 -0.02; H -2.31 2.85 0.93; Si -1.63 -2.93 1.77; H 0.12 0.73 3.74; C 0.97 0.04 3.70; H -0.42 -3.83 -0.18; Si 2.54 2.50 -1.54; H 0.91 3.78 -0.21; H -3.19 -0.88 -2.06; O 2.39 1.49 -2.80; H 2.61 -2.21 -2.03; H -3.43 0.86 -1.87"}}, "barrier_to_diffusion_eV": {"r²SCAN+rVV10": 0.46, "rev-vdW-DF2": 0.41, "PBE0-D3(BJ)": 0.46, "r²SCAN": 0.46}}}, "notes_on_the_results": {"doubts": ["The relaxations from the two sides of cell 1's highest top ended in about the same place, so DFT hasn't shown what it joins.", "In cell 1, r²SCAN+rVV10 failed at 1 of the proposed tops, which the path then had to avoid, so it may be too high.", "Across cell 2's highest top the gas's centre moves only 0.1 Å, so there it only turns or shifts, and a lower path may avoid that.", "In cell 3, r²SCAN+rVV10 confirmed no saddle at 1 of the path's tops, and slid well aside and below the proposal there, so the value may be too low.", "The relaxations from the two sides of cell 5's highest top ended in about the same place, so DFT hasn't shown what it joins."]}, "run_times": ["r²SCAN+rVV10 relaxation and vibrations of the free gas, in VASP (2 atoms): 443 s on 16 vCPUs (Intel Xeon).", "single points in r²SCAN+rVV10, then rev-vdW-DF2, then r²SCAN, then PBE0-D3(BJ), in VASP, 16 runs (2 to 145 atoms): 156 to 1,501 s each on 16 vCPUs (AMD EPYC, Intel Xeon).", "r²SCAN+rVV10 relaxation of the film alone, in VASP, 13 runs (143 atoms): 229 to 863 s each on 16 vCPUs (AMD EPYC, Intel Xeon).", "the search for sites and paths with the learned potential PET-MAD-S 1.6, 5 runs (145 atoms): 3,920 to 8,791 s each on 16 vCPUs (AMD EPYC, Intel Xeon).", "r²SCAN+rVV10 relaxation of the gas at a site, in VASP, 20 runs (145 atoms): 260 to 764 s each on 16 vCPUs (AMD EPYC, Intel Xeon).", "r²SCAN+rVV10 search for the saddle at a top, in VASP, 43 runs (145 atoms): 453 to 7,446 s each on 16 vCPUs (AMD EPYC, Intel Xeon).", "r²SCAN+rVV10 relaxations from both sides of the highest top, in VASP, 5 runs (145 atoms): 1,272 to 2,247 s each on 16 vCPUs (AMD EPYC, Intel Xeon).", "single points in r²SCAN+rVV10, in VASP, 10 runs (143 atoms): 227 to 490 s each on 16 vCPUs (AMD EPYC, Intel Xeon).", "r²SCAN+rVV10 vibrations of the gas in the held film, in VASP, 10 runs (145 atoms): 601 to 1,199 s each on 16 vCPUs (AMD EPYC, Intel Xeon)."]}